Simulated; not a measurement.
{"formula": "VW2MnB4", "space_group": "Pmm2", "property": "orbital make-up of the electronic states", "method": {"name": "r²SCAN, with Löwdin's projections of the states", "program": "our DFT code", "known_error": "In our tests on 61 crystals, our DFT code and VASP agreed within 0.05 eV on a centre and 1 point on a share nine times in ten, but another choice of orbitals often changes a share by 10 to 60% of itself, and typically moves a centre by 0.1 eV, or by 0.3 for an early metal's d and 0.7 for a metal's p."}, "notes": ["Our DFT code projects the states on free atoms' orbitals, made orthogonal by Löwdin's method, and our own script averages over energy, so counts and shares are approximate.", "A shell's centre is the mean energy of the middle 80% of its filled states, over all its element's atoms, and its marks are the means around their 10% and 90% points. Its count includes its share of the bonds, so a formally empty shell has one too.", "Energies are from the Fermi level, and states are counted down to −12 eV, or −17 for V 3d, W 5d and B 2p. A shell may have gaps between its marks, so its centre is a mean and needn't be a level. Weight in a distant band can pull a mark far out, and the centre too.", "Densities of states are of both spins, and are converged to about 5%, except beside narrow peaks and in dips. Those at the Fermi level are averaged over about 0.1 eV, so beside a steep edge they take in its tail.", "The rest of the states lies in shells that aren't named, such as most elements' outer s, or in no orbital, as between the atoms. Most metals' empty p shells aren't projected on, so their neighbours' counts and shares take in part of that weight.", "These states are calculated without spin–orbit coupling, which would split W 5d.", "The remaining notes are on the crystal's structure and ground state.", "r²SCAN can give a metal moments that are too large, or that the real one lacks, and can choose the wrong order."], "structure": {"cell": {"a": 3.025, "b": 3.112, "c": 8.174}, "sites": [["V", "1a", 0, 0, 0], ["W", "1b", 0, 0.5, 0.4871], ["W", "1d", 0.5, 0.5, 0.7913], ["Mn", "1c", 0.5, 0, 0.2735], ["B", "1a", 0, 0, 0.7023], ["B", "1b", 0, 0.5, 0.2031], ["B", "1c", 0.5, 0, 0.5721], ["B", "1d", 0.5, 0.5, 0.0794]], "relaxed_in": "r²SCAN", "starting_structure": "a calculated one, made by putting other elements into a structure from the Materials Project or the Crystallography Open Database and relaxing it with the learned potential PET-OMat"}, "values": {"filled_shells": {"V 3d": {"electrons_per_atom": 3.9, "centre_eV": -2.81, "lower_mark_eV": -6.3, "upper_mark_eV": -0.6}, "W 5d": {"electrons_per_atom": 5.0, "centre_eV": -4.06, "lower_mark_eV": -8.3, "upper_mark_eV": -1.0}, "Mn 3d": {"electrons_per_atom": 5.7, "centre_eV": -2.94, "lower_mark_eV": -5.6, "upper_mark_eV": -0.9}, "B 2p": {"electrons_per_atom": 2.6, "centre_eV": -5.49, "lower_mark_eV": -9.9, "upper_mark_eV": -2.6}}, "states_at_the_fermi_level_per_eV_per_atom": 0.33, "mean_states_per_eV_per_atom_in_ranges_from_the_fermi_level": {"−1.5 to 0 eV": 0.34, "−0.3 to 0 eV": 0.32, "0 to 0.3 eV": 0.36, "0 to 1.5 eV": 0.46}, "shares_at_the_fermi_level_percent": {"W 5d": 36, "V 3d": 31, "Mn 3d": 20, "B 2p": 10, "the rest": 3}, "states_at_the_fermi_level_per_eV_per_atom_of_its_element": {"V 3d": 0.82, "W 5d": 0.48, "Mn 3d": 0.52, "B 2p": 0.066}}, "ground_state": {"method": "r²SCAN", "program": "our DFT code", "energy_above_hull_meV_per_atom": 18, "magnetic_order": "ferromagnetic"}, "notes_on_the_results": {"notes": ["Within 1.5 eV of the Fermi level the density of states, per eV and atom and averaged over about 0.1 eV, is highest (0.65) at the upper end of that range. Within 1.5 eV of the Fermi level it is lowest (0.25) at −0.70 eV."]}, "run_times": {"this_property": ["Our DFT code, r²SCAN single point with density of states (8 atoms, 660 k-points, 3,696-point k-mesh for the density of states, spin-polarised): 2.0 min on 16 vCPUs (AMD EPYC)."]}}